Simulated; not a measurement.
{"formula": "Mn6Co5Zn", "space_group": "Cmmm", "property": "relaxed structure and formation energy", "method": {"name": "r²SCAN", "program": "dft", "known_error": "On magnetic metals in our tests, it missed measured formation enthalpies by 0.08 eV per atom and volumes by 2% on average. Its competing phases and elements may have used any of our builds. Put on one zero, their energies agreed within 0.13 meV per atom in nine of ten, but about one magnetic run in fifty ended in another state."}, "notes": ["A learned potential took the relaxation's first steps, and DFT finished it. No distortion of lower symmetry was looked for, except any that an order of spins or orbitals brings, so the crystal may be unstable against one.", "The hull is built from a list of measured and predicted phases of these elements, in the same method. Most of those were relaxed by a learned potential and then loosely by DFT, which in a few left the potential's cell as it was.", "In our tests the cohesive energies of 22 transition metals missed by 0.4 eV per atom on average, and a compound carries its elements' errors in proportion.", "The states at the Fermi level are averaged over about 0.1 eV.", "A label such as Mn1 counts that element's sites, in the structure's order.", "The formation energy is relative to antiferromagnetic δ-Mn (lower in r²SCAN than its usual form), ferromagnetic fcc Co (lower in r²SCAN than its usual form) and hcp Zn.", "Our list of phases has no other structure of this formula, so none was compared.", "r²SCAN puts the magnetic metals Cr, Fe and Co too low in energy beside many of their compounds, so one that has been made can seem unstable, most of all where that element is among its competing phases. In our tests, the formation energies of CoSb, Co₂P, Zr₂Co, HfCo₂, FeGe, FeSi and Cr₃Si lay about 0.1 to 0.2 eV per atom above measured ones, but those of Pt's alloys with Cr or Fe (CrPt₃, FePt, FePt₃ and Fe₃Pt) lay about as far below.", "r²SCAN can give a metal moments that are too large, or that the real one lacks, and can choose the wrong order.", "r²SCAN's large moments on Mn made several metals' volumes over 5% too large in our tests."], "structure": {"cell": {"a": 4.094, "b": 12.283, "c": 5.822}, "sites": [["Mn", "4k", 0, 0, 0.2348], ["Mn", "8n", 0, 0.3276, 0.2442], ["Co", "2b", 0.5, 0, 0], ["Co", "4i", 0, 0.1654, 0], ["Co", "4j", 0, 0.1643, 0.5], ["Zn", "2c", 0.5, 0, 0.5]], "relaxed_in": "r²SCAN", "before_relaxation": {"source": "a calculated one from the Alexandria database", "space_group": "Cmmm", "cell": {"a": 4.078, "b": 12.237, "c": 5.758}, "sites": [["Mn", "4k", 0, 0, 0.2418], ["Mn", "8n", 0, 0.3303, 0.2474], ["Co", "2b", 0.5, 0, 0], ["Co", "4i", 0, 0.1654, 0], ["Co", "4j", 0, 0.1649, 0.5], ["Zn", "2c", 0.5, 0, 0.5]]}}, "values": {"formation_energy_eV_per_atom": -0.138, "energy_above_hull_meV_per_atom": 51, "cohesive_energy_eV_per_atom": 3.84, "band_gap_eV": 0.0, "states_at_fermi_level_per_eV_per_atom": 0.57, "unenhanced_sommerfeld_coefficient_mJ_per_K2_per_mol_of_atoms": 1.35, "density_g_per_cm3": 7.82, "volume_Å3_per_atom": 12.2, "magnetic_order": "ferromagnetic", "kind_of_order_is_decided_in_this_method": true, "net_moment_μB_per_formula_unit": 26.84, "dimensions_of_bonding": 3, "is_polar": false, "nearest_neighbours_Å": {"Mn–Co": 2.45, "Mn–Zn": 2.56}, "neighbours": {"Mn1": "6 Co (2 at 2.45, 2 at 2.46 and 2 at 2.54 Å), 2 Zn at 2.56 Å and 5 Mn (1 at 2.73 and 4 at 2.95 Å)", "Mn2": "7 Co at 2.45 to 2.55 Å, 1 Zn at 2.59 Å and 6 Mn at 2.80 to 2.98 Å", "Co1": "8 Mn (4 at 2.46 and 4 at 2.55 Å), 4 Co at 2.88 Å and 2 Zn at 2.91 Å", "Co2": "8 Mn (4 at 2.45 and 4 at 2.49 Å) and 6 Co (2 at 2.88, 2 at 2.91 and 2 at 2.92 Å)", "Co3": "8 Mn (2 at 2.50, 4 at 2.53 and 2 at 2.54 Å), 2 Zn at 2.88 Å and 4 Co (2 at 2.91 and 2 at 2.94 Å)", "Zn": "8 Mn (4 at 2.56 and 4 at 2.59 Å) and 6 Co (4 at 2.88 and 2 at 2.91 Å)"}, "lowest_mixture_of_other_formulas": [{"formula": "Mn2Co", "space_group": "I4/mmm", "share_of_atoms": 0.542, "formation_energy_eV_per_atom": -0.227, "structure_is_from": "our own calculations"}, {"formula": "MnCo2", "space_group": "Cmmm", "share_of_atoms": 0.292, "formation_energy_eV_per_atom": -0.151, "structure_is_from": "our own calculations"}, {"formula": "MnCoZn2", "space_group": "I4/mmm", "share_of_atoms": 0.167, "formation_energy_eV_per_atom": -0.135, "structure_is_from": "Alexandria"}], "energy_above_that_mixture_meV_per_atom": 51}, "run_times": {"relaxation_and_ground_state": ["The learned potential PET-OMat, first guess at the structure, which DFT may not use (12 atoms): 7 s on 4 vCPUs (AMD EPYC).", "r²SCAN single point (12 atoms, 72 k-points, spin-polarised): 21 s on 4 vCPUs (AMD EPYC).", "r²SCAN single point, 41 runs (spin-polarised): from 7 s (12 atoms, 320 k-points, light settings) to 2.4 min (48 atoms, 144 k-points) on 16 vCPUs, summing to 14 min.", "r²SCAN relaxation, 5 runs (spin-polarised): from 16 s (12 atoms, 270 k-points, 2 steps) to 2.3 min (48 atoms, 105 k-points, 8 steps) on 16 vCPUs (AMD EPYC), summing to 4.6 min.", "r²SCAN single point (12 atoms, 320 k-points, spin-polarised, light settings): 2.8 min on 16 vCPUs (AMD EPYC).", "r²SCAN single point with band energies (12 atoms, 576 k-points, bands at 261 k-points, spin-polarised): 31 s on 16 vCPUs (AMD EPYC).", "Together these used 5.7 vCPU-hours."]}}